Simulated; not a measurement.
{"series": "SiCl4*, on the clean faces of conductors", "what_changes": "the face", "about": "These values are gathered from the members' own records, and the series may have further members that aren't given here. A pair of members is compared in the methods that have both. The methods disagree on it if two put it in opposite orders, each by more than any stated margin, and it's otherwise too close to tell if one is within that margin. Signs are counted likewise. A percentage is null where the mean size is within the margin. Agreement between methods doesn't show that they're right.", "quantities": [{"quantity": "the energy of SiCl4(g) → SiCl4*, in eV", "methods_and_checks": ["Plane-wave PAW DFT. rev-vdW-DF2 made the structures and vibrations, from starts that learned potentials proposed, and r²SCAN+rVV10, optB88-vdW and RPBE are single points on those structures. optB88-vdW is close kin to rev-vdW-DF2, so their agreement shows little, and RPBE has no dispersion, so it binds large fragments too weakly. A star marks what is adsorbed. Each fragment is alone in its cell on a clean face, where a film that grows is crowded and rough. Energies are electronic, with no zero-point energy unless they say so. Against 9 binding energies of H, O and small molecules on Ru, Rh and Ir, derived from measurements, the mean absolute error was 0.33 eV (29% of the mean size) in rev-vdW-DF2, 0.49 (43%) in r²SCAN+rVV10, 0.33 (29%) in optB88-vdW and 0.29 (25%) in RPBE. In rev-vdW-DF2, all of them were too strong. RPBE's error is mostly that of NH₃ and two alkanes, which it binds too weakly or not at all. In rev-vdW-DF2, 7 differences between them of over 0.2 eV (0.61 on average) were 25% off, and 100% had the right sign. So rev-vdW-DF2 missed our pass mark (0.2 eV and 25%, with differences under 50% off and 85% right in sign). Trends between faces are barely tested. No measured case had a halogen, a precursor or a large ligand, or was on Mo or a compound."], "members": [{"member": "C49-TiSi₂(021)", "rev-vdW-DF2": -0.35, "r²SCAN+rVV10": -0.36, "optB88-vdW": -0.46, "RPBE": 0.19}, {"member": "C54-TiSi₂(111)", "rev-vdW-DF2": -0.38, "r²SCAN+rVV10": -0.39, "optB88-vdW": -0.49, "RPBE": 0.21}, {"member": "C54-TiSi₂(131)", "rev-vdW-DF2": -0.8, "r²SCAN+rVV10": -0.83, "optB88-vdW": -0.89, "RPBE": 0.18}, {"member": "Co(0001)", "rev-vdW-DF2": -0.43, "r²SCAN+rVV10": -0.54, "optB88-vdW": -0.55, "RPBE": 0.33}, {"member": "CoSi(100)", "rev-vdW-DF2": -0.63, "r²SCAN+rVV10": -0.74, "optB88-vdW": -0.71, "RPBE": 0.26}, {"member": "CoSi₂(110)", "rev-vdW-DF2": -0.42, "r²SCAN+rVV10": -0.51, "optB88-vdW": -0.53, "RPBE": 0.26}, {"member": "CoSi₂(111)", "rev-vdW-DF2": -0.4, "r²SCAN+rVV10": -0.42, "optB88-vdW": -0.51, "RPBE": 0.22}, {"member": "CsCl-type RuSi(110)", "rev-vdW-DF2": -0.42, "r²SCAN+rVV10": -0.52, "optB88-vdW": -0.51, "RPBE": 0.4}, {"member": "Cu(111)", "rev-vdW-DF2": -0.38, "r²SCAN+rVV10": -0.52, "optB88-vdW": -0.51, "RPBE": 0.32}, {"member": "HfSi(210)", "rev-vdW-DF2": -0.64, "r²SCAN+rVV10": -0.68, "optB88-vdW": -0.73, "RPBE": 0.19}, {"member": "Ir(111)", "rev-vdW-DF2": -0.47, "r²SCAN+rVV10": -0.65, "optB88-vdW": -0.59, "RPBE": 0.4}, {"member": "IrSi(011)", "rev-vdW-DF2": -0.44, "r²SCAN+rVV10": -0.52, "optB88-vdW": -0.55, "RPBE": 0.28}, {"member": "MnP-type RhSi(011)", "rev-vdW-DF2": -0.43, "r²SCAN+rVV10": -0.51, "optB88-vdW": -0.56, "RPBE": 0.28}, {"member": "Mo(110)", "rev-vdW-DF2": -0.67, "r²SCAN+rVV10": -0.76, "optB88-vdW": -0.71, "RPBE": 0.55}, {"member": "Mo(321)", "note": "In DFT 1 of its 5 starts didn't stay whole, and the lowest of those became SiCl* + 3 Cl*, so this minimum may be a high and short-lived one, whose energy is no guide to how strongly the face binds it.", "rev-vdW-DF2": -0.78, "r²SCAN+rVV10": -0.89, "optB88-vdW": -0.86, "RPBE": 0.21}, {"member": "Mo₃Si(110)", "rev-vdW-DF2": -0.43, "r²SCAN+rVV10": -0.47, "optB88-vdW": -0.54, "RPBE": 0.3}, {"member": "Mo₅Si₃(110)", "rev-vdW-DF2": -0.4, "r²SCAN+rVV10": -0.43, "optB88-vdW": -0.51, "RPBE": 0.22}, {"member": "NbSi₂(10-12)", "rev-vdW-DF2": -0.41, "r²SCAN+rVV10": -0.41, "optB88-vdW": -0.52, "RPBE": 0.22}, {"member": "Ni(111)", "rev-vdW-DF2": -0.44, "r²SCAN+rVV10": -0.57, "optB88-vdW": -0.57, "RPBE": 0.34}, {"member": "NiSi(010)", "rev-vdW-DF2": -0.39, "r²SCAN+rVV10": -0.46, "optB88-vdW": -0.5, "RPBE": 0.28}, {"member": "NiSi(111)", "rev-vdW-DF2": -0.41, "r²SCAN+rVV10": -0.44, "optB88-vdW": -0.52, "RPBE": 0.24}, {"member": "NiSi₂(111)", "rev-vdW-DF2": -0.4, "r²SCAN+rVV10": -0.42, "optB88-vdW": -0.52, "RPBE": 0.23}, {"member": "PtSi(011)", "rev-vdW-DF2": -0.39, "r²SCAN+rVV10": -0.44, "optB88-vdW": -0.51, "RPBE": 0.24}, {"member": "Rh(100)", "rev-vdW-DF2": -0.62, "r²SCAN+rVV10": -0.86, "optB88-vdW": -0.71, "RPBE": 0.52}, {"member": "Rh(111)", "rev-vdW-DF2": -0.55, "r²SCAN+rVV10": -0.79, "optB88-vdW": -0.65, "RPBE": 0.54}, {"member": "Rh(211)", "rev-vdW-DF2": -0.84, "r²SCAN+rVV10": -1.1, "optB88-vdW": -0.92, "RPBE": 0.25}, {"member": "Ru(0001)", "rev-vdW-DF2": -0.6, "r²SCAN+rVV10": -0.85, "optB88-vdW": -0.63, "RPBE": 0.76}, {"member": "TaSi₂(10-12)", "rev-vdW-DF2": -0.41, "r²SCAN+rVV10": -0.42, "optB88-vdW": -0.52, "RPBE": 0.22}, {"member": "TiSi(210)", "rev-vdW-DF2": -0.57, "r²SCAN+rVV10": -0.58, "optB88-vdW": -0.66, "RPBE": 0.23}, {"member": "Ti₅Si₃(0001)", "note": "It has no spin in r²SCAN+rVV10, which would make the slab a stronger magnet. Its energy includes rev-vdW-DF2's change with spin less the clean slab's, of -0.02 eV. It had the program's warning on its electronic state: unconfirmed state. In DFT 1 of its 2 starts didn't stay whole, and the lowest of those became SiCl3* + Cl*, so this minimum may be a high and short-lived one, whose energy is no guide to how strongly the face binds it.", "rev-vdW-DF2": -2.35, "r²SCAN+rVV10": -2.31, "optB88-vdW": -2.35, "RPBE": -0.93}, {"member": "W(110)", "rev-vdW-DF2": -0.59, "r²SCAN+rVV10": -0.74, "optB88-vdW": -0.61, "RPBE": 0.61}, {"member": "ZrSi₂(021)", "rev-vdW-DF2": -0.36, "r²SCAN+rVV10": -0.38, "optB88-vdW": -0.47, "RPBE": 0.21}, {"member": "hexagonal MoSi₂(10-11)", "rev-vdW-DF2": -0.42, "r²SCAN+rVV10": -0.43, "optB88-vdW": -0.54, "RPBE": 0.22}, {"member": "tetragonal MoSi₂(110)", "rev-vdW-DF2": -1.82, "r²SCAN+rVV10": -1.62, "optB88-vdW": -1.85, "RPBE": -0.37}, {"member": "tetragonal MoSi₂(112)", "rev-vdW-DF2": -0.41, "r²SCAN+rVV10": -0.42, "optB88-vdW": -0.52, "RPBE": 0.23}, {"member": "tetragonal WSi₂(112)", "rev-vdW-DF2": -0.41, "r²SCAN+rVV10": -0.43, "optB88-vdW": -0.52, "RPBE": 0.23}, {"member": "δ-Ni₂Si(100)", "rev-vdW-DF2": -0.95, "r²SCAN+rVV10": -1.14, "optB88-vdW": -0.99, "RPBE": 0.09}], "agreement": {"margin": 0.05, "all methods but RPBE": {"on_each_member's_sign": {"agree": 37, "disagree": 0}, "on_each_pair's_order": {"agree": 404, "disagree": 6, "too_close_to_tell": 256}}, "all methods": {"on_each_member's_sign": {"agree": 2, "disagree": 35}, "on_each_pair's_order": {"agree": 158, "disagree": 237, "too_close_to_tell": 271}}, "r²SCAN+rVV10 against rev-vdW-DF2": {"on_each_member's_sign": {"agree": 37, "disagree": 0}, "on_each_pair's_order": {"agree": 412, "disagree": 3, "too_close_to_tell": 251}, "mean_difference": -0.0741, "mean_absolute_difference_as_percent_of_the_mean_size": 14.8, "mean_absolute_difference_in_changes_between_members_as_percent_of_their_mean_size": 32.2}, "optB88-vdW against rev-vdW-DF2": {"on_each_member's_sign": {"agree": 37, "disagree": 0}, "on_each_pair's_order": {"agree": 422, "disagree": 0, "too_close_to_tell": 244}, "mean_difference": -0.0941, "mean_absolute_difference_as_percent_of_the_mean_size": 16.0, "mean_absolute_difference_in_changes_between_members_as_percent_of_their_mean_size": 11.0}, "RPBE against rev-vdW-DF2": {"on_each_member's_sign": {"agree": 2, "disagree": 35}, "on_each_pair's_order": {"agree": 172, "disagree": 148, "too_close_to_tell": 346}, "mean_difference": 0.837, "mean_absolute_difference_as_percent_of_the_mean_size": 142.0, "mean_absolute_difference_in_changes_between_members_as_percent_of_their_mean_size": 90.1}}}]}